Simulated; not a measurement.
{"formula": "Co5Ga2As", "space_group": "Pbam", "property": "electric field gradients and quadrupole couplings", "method": {"name": "r²SCAN", "program": "dft", "known_error": "In our tests on 74 crystals, none a known magnet or with a U, 83 quadrupole couplings lay typically 10% from the measured ones, but small ones can be far off, and in four salts with nearly degenerate d orbitals Fe's Mössbauer splittings were mostly 1.6 to 3 times too large."}, "notes": ["The gradients are for atoms at rest. Vzz is the tensor's principal value of largest size. A coupling is the size of eQVzz/h, for the isotope's tabulated quadrupole moment Q (Stone, IAEA, INDC(NDS)-0833, 2021). A site's number counts its element's sites in the structure's order.", "The gradients are those of the magnetic state, whose order, uneven filling of the orbitals or slight distortion can give a site a gradient or an asymmetry that the structure's symmetry forbids. Where it makes a site's atoms differ, the largest is given. An NQR line leaves out the hyperfine field of that order, which would split it.", "The remaining notes are on the crystal's structure and ground state.", "r²SCAN puts the magnetic metals Cr, Fe and Co too low in energy beside many of their compounds, so one that has been made can seem unstable, most of all where that element is among its competing phases.", "r²SCAN can give a metal moments that are too large, or that the real one lacks, and can choose the wrong order."], "caution": "Some of these results are doubtful; see the notes after them.", "structure": {"cell": {"a": 4.993, "b": 9.658, "c": 3.853}, "sites": [["Co", "2a", 0, 0, 0], ["Co", "4g", 0.1073, 0.2587, 0], ["Co", "4h", 0.1664, 0.6005, 0.5], ["Ga", "4h", 0.1371, 0.8508, 0.5], ["As", "2c", 0, 0.5, 0]], "relaxed_in": "r²SCAN", "starting_structure": "a calculated one, made by putting other elements into a structure from the Materials Project or the Crystallography Open Database and relaxing it with the learned potential PET-OMat"}, "values": {"sites": {"Co1": {"Vzz_1e21_V_per_m2": 2.49, "asymmetry": 0.32, "isotope": "59Co", "quadrupole_coupling_size_MHz": 25.3, "highest_NQR_line_MHz": 5.37}, "Co2": {"Vzz_1e21_V_per_m2": 2.2, "asymmetry": 0.81, "isotope": "59Co", "quadrupole_coupling_size_MHz": 22.3, "highest_NQR_line_MHz": 4.44}, "Co3": {"Vzz_1e21_V_per_m2": -2.72, "asymmetry": 0.08, "isotope": "59Co", "quadrupole_coupling_size_MHz": 27.6, "highest_NQR_line_MHz": 5.91}, "Ga": {"Vzz_1e21_V_per_m2": 4.67, "asymmetry": 0.1, "isotope": "69Ga", "quadrupole_coupling_size_MHz": 19.3, "highest_NQR_line_MHz": 9.66}, "As": {"Vzz_1e21_V_per_m2": 10.4, "asymmetry": 0.46, "Vzz_axis": "at 81° to its shortest bond (to Co)", "isotope": "75As", "quadrupole_coupling_size_MHz": 78.3, "highest_NQR_line_MHz": 40.5}}}, "ground_state": {"method": "r²SCAN", "program": "dft", "energy_above_hull_meV_per_atom": 104, "magnetic_order": "antiferromagnetic"}, "notes_on_the_results": {"notes": ["By Löwdin's projections, As's p orbital along the axis of Vzz holds 1.15 electrons, and the two across it 1.26 each on average. These counts move charge from anions to cations, so they compare only between sites with like neighbours, and to about 0.03 electron. In our tests an imbalance of under 0.2 electron followed the gradient poorly.", "At Co1, Co2, Co3 and Ga, a coarser mesh of k-points may change the gradient by up to a quarter, or by 0.04 × 10²¹ V/m² where it is small.", "Where the asymmetry is near 1, Vzz's sign and axis say little."]}, "run_times": {"this_property": ["r²SCAN single point with electric field gradients, 2 runs (32 atoms, spin-polarised): 1.7 min (144 k-points) and 2.1 min (280 k-points) on 16 vCPUs (Intel Xeon).", "r²SCAN single point (32 atoms, 240 k-points, spin-polarised): 2.3 min on 16 vCPUs (AMD EPYC).", "Together these used 98 vCPU-minutes."]}}